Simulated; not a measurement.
{"formula": "RbCl", "space_group": "Fm-3m", "property": "the electronic and static permittivities, Born charges and optical vibrations at Γ", "method": {"name": "the dielectric response, starting from the crystal as relaxed in r²SCANh", "program": "our DFT code", "run_in": "r²SCANh", "as_run": ["Our DFT code calculated the response to a field and the vibrations at Γ by perturbation theory in r²SCANh, for the relaxed crystal."], "by_quantity": ["birefringence: r²SCANh, of the electrons alone, at long wavelengths; in size", "refractive index: r²SCANh, of the electrons alone, at long wavelengths"], "in_general": "Perturbation theory gives the electronic permittivity and, except in most magnets, the Born charges. Where it can't take the ground state's functional, another stands in. Harmonic vibrations give the ions' part. Against measurements, r²SCAN's electronic permittivity was typically 5% off (HSE06's 2%), at worst 31% high or 66% low, and the top frequency 3%. Across 120 crystals, r²SCAN's static permittivity was typically 4% off below 20, and 21% above. Our DFT code gives the electrons' response and force constants. A repeat uses VASP. Our own scripts take slopes where runs give only forces or Berry phases, impose symmetry and sum rules, find the modes, and apply Gonze and Lee's formulas."}, "notes": ["Our DFT code calculated the response to a field and the vibrations at Γ by perturbation theory in r²SCANh, for the relaxed crystal."], "structure": {"cell": {"a": 6.612}, "sites": [["Rb", "4a", 0, 0, 0], ["Cl", "4b", 0.5, 0.5, 0.5]], "relaxed_in": "r²SCANh", "starting_structure": "a measured one from the Crystallography Open Database"}, "values": {"electronic_permittivity": 2.21, "static_permittivity": 4.8, "refractive_index": 1.487, "birefringence": 0, "lowest_optical_vibration_at_Γ_in_cm⁻¹": 117, "highest_vibration_at_Γ_without_the_longitudinal_shift_in_cm⁻¹": 117, "highest_vibration_at_Γ_with_the_longitudinal_shift_in_cm⁻¹": 173}, "notes_on_the_results": {"notes": ["Electronic permittivity ε∞, with the ions held: 2.21. Well below the gap and above the vibrations, the mean gives a refractive index of 1.487.", "Born charges in e, as means over directions: Rb +1.15, Cl −1.15.", "Static permittivity, with the ions free and the cell held: 4.80. The ions' part comes from the vibration at 117 cm⁻¹, whose kinetic energy is 71% Cl and 29% Rb.", "Optical vibrations at Γ, without the longitudinal shift, in cm⁻¹: 117* (×3). Those marked * are infrared-active. With the field that a long polar wave brings, the highest frequency in any direction is 173 cm⁻¹."]}, "run_times": {"this_calculation": ["Our DFT code, r²SCANh DFPT Γ-point phonons with their ground state (2 atoms, 5×5×5 k-mesh): 44 s on 16 vCPUs (Intel Xeon).", "Our DFT code, r²SCANh single point (2 atoms, 3×3×3 k-mesh): 5 s on 16 vCPUs (Intel Xeon).", "Our DFT code, r²SCANh DFPT permittivity and Born charges with their ground state (2 atoms, 3×3×3 k-mesh): 4 s on 16 vCPUs (Intel Xeon).", "Together these used 14 vCPU-minutes."]}}